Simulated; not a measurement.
{"formula": "La6AlSb2", "space_group": "P-62m", "property": "orbital make-up of the electronic states", "method": {"name": "r²SCAN+rVV10, with Löwdin's projections of the states", "program": "our DFT code", "known_error": "In our tests on 61 crystals, our DFT code and VASP agreed within 0.05 eV on a centre and 1 point on a share nine times in ten, but another choice of orbitals often changes a share by 10 to 60% of itself, and typically moves a centre by 0.1 eV, or by 0.3 for an early metal's d and 0.7 for a metal's p."}, "notes": ["Our DFT code projects the states on free atoms' orbitals, made orthogonal by Löwdin's method, and our own script averages over energy, so counts and shares are approximate.", "A shell's centre is the mean energy of the middle 80% of its filled states, over all its element's atoms, and its marks are the means around their 10% and 90% points. Its count includes its share of the bonds, so a formally empty shell has one too.", "Energies are from the Fermi level, and states are counted down to −12 eV, or −17 for La 5d, Al 3p, Sb 5s and Sb 5p. A shell may have gaps between its marks, so its centre is a mean and needn't be a level. Weight in a distant band can pull a mark far out, and the centre too.", "Densities of states are of both spins, and are converged to about 5%, except beside narrow peaks and in dips. Those at the Fermi level are averaged over about 0.1 eV, so beside a steep edge they take in its tail.", "The rest of the states lies in shells that aren't named, such as most elements' outer s, or in no orbital, as between the atoms. Most metals' empty p shells aren't projected on, so their neighbours' counts and shares take in part of that weight.", "The d shell of La is wide enough to take in part of the neighbours' states, so its weight in the filled states and at the Fermi level can be too high.", "The f shell of La is empty in the free atom, so its count is mixed in from other states, and its weight in the filled states and at the Fermi level depends much on the projection.", "These states are calculated without spin–orbit coupling, which would split Sb 5p.", "The remaining notes are on the crystal's structure and ground state.", "r²SCAN+rVV10 can give a metal moments that are too large, or that the real one lacks, and can choose the wrong order."], "values": {"filled_shells": {"La 5d": {"electrons_per_atom": 2.2, "centre_eV": -1.6, "lower_mark_eV": -4.5, "upper_mark_eV": -0.4}, "La 4f": {"electrons_per_atom": 0.1, "centre_eV": -1.27, "lower_mark_eV": -3.2, "upper_mark_eV": -0.3}, "Al 3p": {"electrons_per_atom": 2.1, "centre_eV": -1.15, "lower_mark_eV": -2.2, "upper_mark_eV": -0.6}, "Sb 5s": {"electrons_per_atom": 1.5, "centre_eV": -9.38, "lower_mark_eV": -9.6, "upper_mark_eV": -9.1}, "Sb 5p": {"electrons_per_atom": 3.7, "centre_eV": -2.71, "lower_mark_eV": -3.4, "upper_mark_eV": -1.6}}, "states_at_the_fermi_level_per_eV_per_atom": 0.51, "mean_states_per_eV_per_atom_in_ranges_from_the_fermi_level": {"−1.5 to 0 eV": 0.84, "−0.3 to 0 eV": 0.45, "0 to 0.3 eV": 0.94, "0 to 1.5 eV": 1.45}, "shares_at_the_fermi_level_percent": {"La 5d": 78, "La 4f": 7, "Al 3p": 3, "Sb 5p": 3, "the rest": 8}, "states_at_the_fermi_level_per_eV_per_atom_of_its_element": {"La 5d": 0.6, "La 4f": 0.055, "Al 3p": 0.16, "Sb 5s": 0.006, "Sb 5p": 0.065}}, "structure": {"cell": {"a": 8.663, "c": 4.62}, "sites": [["La", "3f", 0.4125, 0, 0], ["La", "3g", 0.7523, 0, 0.5], ["Al", "1a", 0, 0, 0], ["Sb", "2d", "1/3", "2/3", 0.5]], "relaxed_in": "r²SCAN+rVV10", "starting_structure": "a calculated one from the Alexandria database"}, "ground_state": {"method": "r²SCAN+rVV10", "program": "our DFT code", "energy_above_hull_meV_per_atom": 22, "magnetic_order": "ferromagnetic"}, "notes_on_the_results": {"notes": ["Within 1.5 eV of the Fermi level the density of states, per eV and atom and averaged over about 0.1 eV, is highest (3.67) at the upper end of that range. Within 1.5 eV of the Fermi level it is lowest (0.41) at −0.10 eV."]}, "run_times": {"this_property": ["Our DFT code, r²SCAN+rVV10 single point with density of states (9 atoms, 200 k-points, 1,134-point k-mesh for the density of states, spin-polarised): 95 s on 16 vCPUs (AMD EPYC)."]}}